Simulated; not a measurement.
{"material": "amorphous SiO₂/largely crystalline HfO₂ with an oxide layer of 75% Ta and 25% Ga", "family": "dipole layers between amorphous silica and largely crystalline hafnia", "design": {"dopant": "Ga", "codopant": "Ta", "share": 75}, "added_cations_1e14_per_cm2": {"Ga": 1.81, "Ta": 5.44}, "method": "Learned potentials made this structure. NEP89 quenched the two films, and PET-MAD relaxed them, and then, with every mass set to 25 u, melted the middle of the stack at 5000 K, held it at 3200 K for 4.5 ps, cooled it to 1400 K in 9 ps and then to 100 K, and relaxed it. r²SCAN at 500 eV (PAW, Γ point, dipole correction) then relaxed it for up to 12 steps, towards 0.12 eV/Å. Atoms tagged 0 stayed where the potentials put them, and those tagged 2 moved as one body. The undoped stacks' and crystalline oxides' values were calculated beforehand in the DFT code, with the same PAW files. A threshold shift is the vacuum step of a blank, which is the same stack with a layer of HfO₂, less this stack's.", "check_against_measurements": "This method missed its check: for six elements, differences between mean shifts were 0.32 V off, where 0.25 was allowed and predicting no change gives 0.44. That supports a large change's direction, and not its size. The other quantities are unchecked. No measured shift was compared for Ga.", "limits": "There is no silicon channel, gate metal or fixed charge, and the layer was put at the interface by hand. The potentials have no explicit long-range electrostatics. PET-MAD's energies favour large dipoles more than r²SCAN's do, so it probably exaggerates differences between layers. The slab's free faces can set its gap. The melt's height is fixed by an assumed volume for each oxide, which the added thickness mostly repeats.", "note": "This is one small glass. Its step scatters from glass to glass by 0.6 to 1.2 V, depending on the layer, so only the mean of many is a prediction. A state's shares are as the DFT code divides it among the atoms, and another division would give other shares.", "zero_of_the_shifts": "The blank only adds HfO₂ to HfO₂, which should shift nothing, yet its vacuum step lies 0.26 ± 0.05 V from that of the stack with no layer, for an unknown cause. So the zero of these shifts is unsure by about that much, and those from the blank were mostly more negative than the measured ones. This layer's mean shift is negative from the blank and positive from the stack with no layer, so the calculation doesn't show which way it moves a threshold.", "threshold_shift_of_all_cells_V": {"mean": -0.124, "standard_error": 0.075, "cells": 127, "mean_from_the_stack_with_no_layer": 0.145}, "r2SCAN": {"vacuum_step_hafnia_less_silica_eV": -1.23, "slab_gap_eV": 3.67, "highest_filled_state_shares": {"Si": 0.01, "O": 0.95, "Hf": 0.01, "Ta": 0.02, "Ga": 0.01}, "lowest_empty_state_shares": {"Si": 0.0, "O": 0.39, "Hf": 0.59, "Ta": 0.01, "Ga": 0.01}, "threshold_shift_V": -0.188, "largest_force_left_eV_per_angstrom": 0.118, "dopants": {"Ga": {"effective_coordination_number": 4.07, "oxygen_bond_angstrom": 1.868, "share_of_its_oxygens_on_Si": 0.11, "share_of_its_oxygens_on_Hf": 0.22}, "Ta": {"effective_coordination_number": 4.61, "oxygen_bond_angstrom": 1.906, "share_of_its_oxygens_on_Si": 0.29, "share_of_its_oxygens_on_Hf": 0.29}}, "Si_O_Si_bridges": 44, "oxygens_on_one_Si": 8, "O_O_bonds": 0}, "structure_from_the_learned_potentials": {"cell_angstrom": [10.5, 10.5, 30.0], "elements": "Si O O Si Si Si Si O O Si Si O Si O O O O O O Si O O Si O O O O Si O Si O Si O O O O O O Si O O O Si O Si O Si Si O Si O Si Si O O Si O O O O O O O Si O Si O O O O O O O O O Hf Hf Hf O O O Hf O Hf O Hf O Hf Hf Hf O O O Hf O O Hf Hf O O Hf Hf O O O Hf O O Hf O O Hf O O O O O Hf Hf O O Hf O O Hf O O Hf Hf O O O O O O O O O O O Hf O O O O Ta O O O O Ta O O O Ta O O Ga O Ta O Ta O O O O Ta O Ga O", "tags": "00011000001101010111011001100101111101110100111110001101111001001010101012121222221222212211211211212121112211121121212211221222211121121121112211111111111111111111111111", "positions_angstrom": [[0.76, 0.581, 6.165], [4.452, 4.374, 8.331], [8.65, 3.185, 7.054], [3.523, 3.697, 12.375], [9.801, 4.913, 10.798], [4.683, 7.5, 6.865], [5.706, 1.906, 6.258], [0.191, 9.733, 6.872], [2.17, 0.05, 5.513], [8.631, 1.666, 6.465], [7.19, 6.572, 10.959], [4.514, 7.951, 10.705], [9.533, 9.768, 8.015], [8.838, 3.246, 16.345], [4.379, 6.017, 6.252], [8.676, 6.022, 11.178], [1.183, 1.844, 7.091], [1.223, 1.198, 10.684], [0.638, 5.701, 11.3], [8.716, 2.574, 12.347], [5.341, 3.475, 5.993], [5.693, 10.007, 9.498], [6.361, 4.429, 12.869], [3.704, 10.429, 7.768], [3.813, 7.754, 8.221], [2.921, 10.076, 11.885], [6.191, 2.897, 16.008], [9.352, 4.511, 7.658], [2.787, 3.875, 6.354], [1.416, 6.024, 12.701], [4.206, 8.718, 5.874], [7.395, 3.528, 16.913], [10.022, 10.032, 9.539], [6.852, 5.15, 14.23], [8.749, 2.48, 13.917], [6.413, 0.608, 17.353], [7.197, 1.58, 5.715], [5.787, 10.06, 12.133], [3.254, 4.384, 9.425], [6.162, 5.639, 11.758], [8.646, 0.603, 7.708], [3.848, 3.901, 10.811], [1.56, 3.396, 7.302], [2.054, 3.38, 8.847], [3.308, 7.471, 9.695], [2.504, 4.84, 12.913], [1.868, 8.859, 11.654], [2.756, 1.078, 11.251], [2.021, 8.373, 10.105], [7.62, 7.162, 8.013], [9.89, 1.242, 5.472], [4.726, 0.668, 8.798], [5.678, 9.089, 10.849], [9.792, 3.615, 11.73], [8.622, 8.436, 8.01], [10.37, 0.323, 10.912], [6.934, 6.64, 9.371], [3.834, 1.261, 10.021], [0.496, 1.312, 13.899], [9.582, 4.357, 9.254], [0.354, 4.46, 7.023], [0.399, 9.576, 11.918], [4.675, 0.869, 5.538], [4.265, 4.461, 6.707], [8.884, 9.277, 13.49], [3.661, 10.243, 6.143], [2.837, 5.929, 9.706], [8.454, 5.859, 7.429], [2.055, 7.534, 12.56], [5.608, 1.663, 7.875], [7.244, 3.276, 12.086], [6.298, 7.531, 7.126], [10.159, 3.212, 18.87], [6.53, 1.496, 24.526], [9.799, 8.51, 20.808], [5.092, 1.495, 23.0], [6.087, 1.37, 19.266], [10.347, 4.99, 22.996], [6.204, 10.244, 22.713], [8.974, 4.989, 24.464], [3.678, 6.75, 22.52], [10.342, 1.494, 22.997], [6.908, 5.091, 17.218], [5.089, 8.496, 23.006], [3.676, 10.248, 22.518], [7.677, 10.243, 24.098], [8.936, 3.235, 22.512], [3.418, 6.712, 20.372], [7.68, 6.742, 24.098], [7.68, 3.24, 24.096], [2.291, 6.471, 18.464], [0.524, 6.145, 14.069], [3.718, 8.5, 24.478], [0.9, 4.916, 18.983], [7.167, 7.04, 19.552], [8.93, 6.745, 22.513], [3.409, 10.178, 20.395], [8.912, 10.379, 20.435], [1.278, 8.495, 24.525], [10.138, 4.94, 20.822], [2.427, 6.745, 24.102], [8.848, 3.165, 20.357], [6.213, 3.243, 22.705], [6.427, 7.898, 14.285], [8.563, 6.592, 15.804], [3.423, 3.208, 20.35], [0.963, 3.242, 22.705], [6.535, 4.991, 24.526], [1.003, 1.592, 18.613], [7.239, 9.834, 19.527], [4.78, 6.601, 18.769], [2.429, 3.242, 24.099], [2.302, 5.014, 20.59], [2.194, 3.332, 18.719], [0.956, 6.744, 22.712], [4.767, 8.404, 20.804], [0.954, 10.246, 22.712], [8.883, 6.62, 20.432], [2.425, 10.246, 24.102], [8.97, 8.494, 24.468], [7.379, 3.052, 18.528], [5.938, 8.498, 18.812], [3.72, 1.495, 24.474], [3.685, 3.241, 22.516], [6.151, 4.993, 19.236], [6.205, 6.745, 22.714], [1.283, 4.992, 24.525], [10.341, 8.495, 22.998], [5.096, 4.992, 23.001], [9.417, 0.181, 15.719], [4.99, 3.232, 19.075], [10.21, 6.747, 18.963], [8.926, 10.245, 22.511], [4.842, 5.089, 20.861], [4.798, 1.43, 20.898], [6.53, 8.494, 24.528], [10.131, 1.522, 20.875], [10.149, 10.305, 18.851], [1.278, 1.498, 24.526], [7.598, 1.567, 20.581], [0.753, 8.59, 18.692], [2.188, 8.487, 20.212], [3.724, 4.993, 24.47], [8.97, 1.489, 24.471], [0.511, 5.124, 16.902], [5.487, 1.107, 15.881], [2.989, 2.169, 12.421], [3.501, 8.471, 16.964], [4.451, 10.092, 15.075], [7.65, 4.817, 20.512], [2.898, 10.046, 16.169], [4.682, 6.016, 15.913], [2.003, 10.232, 18.075], [1.593, 9.582, 14.921], [10.386, 6.472, 15.857], [6.395, 7.904, 16.979], [0.869, 1.908, 16.69], [3.641, 6.694, 17.211], [6.798, 0.425, 14.553], [6.516, 6.508, 15.661], [2.334, 1.382, 20.276], [7.044, 9.45, 13.502], [0.493, 7.987, 16.75], [4.901, 3.792, 13.191], [3.73, 1.317, 16.62], [7.021, 8.176, 11.335], [9.953, 1.878, 15.386], [4.723, 10.234, 18.95], [10.466, 10.04, 14.152], [9.102, 1.151, 11.531]]}, "structure_after_r2SCAN": {"cell_angstrom": [10.5, 10.5, 30.0], "elements": "Si O O Si Si Si Si O O Si Si O Si O O O O O O Si O O Si O O O O Si O Si O Si O O O O O O Si O O O Si O Si O Si Si O Si O Si Si O O Si O O O O O O O Si O Si O O O O O O O O O Hf Hf Hf O O O Hf O Hf O Hf O Hf Hf Hf O O O Hf O O Hf Hf O O Hf Hf O O O Hf O O Hf O O Hf O O O O O Hf Hf O O Hf O O Hf O O Hf Hf O O O O O O O O O O O Hf O O O O Ta O O O O Ta O O O Ta O O Ga O Ta O Ta O O O O Ta O Ga O", "tags": "00011000001101010111011001100101111101110100111110001101111001001010101012121222221222212211211211212121112211121121212211221222211121121121112211111111111111111111111111", "positions_angstrom": [[0.76, 0.581, 6.165], [4.452, 4.374, 8.331], [8.65, 3.185, 7.054], [3.505, 3.595, 12.349], [9.789, 4.826, 10.808], [4.683, 7.5, 6.865], [5.706, 1.906, 6.258], [0.191, 9.733, 6.872], [2.17, 0.05, 5.513], [8.631, 1.666, 6.465], [7.182, 6.456, 10.943], [4.496, 7.88, 10.692], [9.533, 9.768, 8.015], [8.743, 2.808, 16.31], [4.379, 6.017, 6.252], [8.677, 5.945, 11.204], [1.183, 1.844, 7.091], [1.209, 1.101, 10.666], [0.655, 5.57, 11.269], [8.699, 2.42, 12.286], [5.341, 3.475, 5.993], [5.676, 9.976, 9.498], [6.357, 4.211, 12.76], [3.704, 10.429, 7.768], [3.813, 7.754, 8.221], [2.897, 9.986, 11.876], [6.075, 2.426, 15.927], [9.352, 4.511, 7.658], [2.787, 3.875, 6.354], [1.413, 5.907, 12.669], [4.206, 8.718, 5.874], [7.276, 3.053, 16.833], [10.044, 9.96, 9.521], [6.919, 4.811, 14.137], [8.731, 2.28, 13.853], [6.343, 0.101, 17.267], [7.197, 1.58, 5.715], [5.741, 9.916, 12.157], [3.255, 4.36, 9.422], [6.17, 5.471, 11.697], [8.646, 0.603, 7.708], [3.833, 3.831, 10.793], [1.56, 3.396, 7.302], [2.054, 3.38, 8.847], [3.294, 7.43, 9.676], [2.536, 4.766, 12.911], [1.854, 8.76, 11.643], [2.73, 0.987, 11.242], [2.003, 8.318, 10.083], [7.62, 7.162, 8.013], [9.89, 1.242, 5.472], [4.726, 0.668, 8.798], [5.644, 9.027, 10.829], [9.758, 3.507, 11.711], [8.622, 8.436, 8.01], [10.372, 0.216, 10.906], [6.948, 6.596, 9.359], [3.819, 1.213, 10.03], [0.408, 0.967, 13.792], [9.582, 4.357, 9.254], [0.354, 4.46, 7.023], [0.371, 9.44, 11.882], [4.675, 0.869, 5.538], [4.265, 4.461, 6.707], [8.827, 8.916, 13.394], [3.661, 10.243, 6.143], [2.83, 5.894, 9.701], [8.454, 5.859, 7.429], [2.032, 7.42, 12.53], [5.608, 1.663, 7.875], [7.222, 3.068, 11.966], [6.298, 7.531, 7.126], [10.058, 2.627, 18.754], [6.366, 0.89, 24.41], [9.691, 7.913, 20.68], [4.928, 0.888, 22.885], [5.963, 0.803, 19.165], [10.183, 4.384, 22.88], [6.04, 9.637, 22.598], [8.81, 4.383, 24.349], [3.514, 6.144, 22.405], [10.178, 0.888, 22.882], [6.788, 4.606, 17.139], [4.925, 7.89, 22.89], [3.512, 9.642, 22.402], [7.513, 9.637, 23.983], [8.772, 2.628, 22.397], [3.288, 6.123, 20.257], [7.516, 6.136, 23.983], [7.516, 2.633, 23.981], [2.19, 5.92, 18.347], [0.454, 5.937, 13.987], [3.554, 7.894, 24.362], [0.793, 4.336, 18.833], [7.042, 6.437, 19.474], [8.766, 6.138, 22.398], [3.268, 9.605, 20.257], [8.797, 9.795, 20.323], [1.114, 7.889, 24.41], [10.013, 4.349, 20.695], [2.263, 6.138, 23.987], [8.733, 2.588, 20.235], [6.049, 2.637, 22.589], [6.394, 7.502, 14.232], [8.486, 6.146, 15.81], [3.297, 2.636, 20.235], [0.799, 2.636, 22.59], [6.371, 4.384, 24.41], [0.905, 1.014, 18.506], [7.128, 9.248, 19.44], [4.666, 6.018, 18.66], [2.265, 2.636, 23.984], [2.161, 4.439, 20.461], [2.094, 2.756, 18.598], [0.792, 6.138, 22.597], [4.633, 7.81, 20.693], [0.79, 9.639, 22.596], [8.768, 6.02, 20.321], [2.261, 9.639, 23.986], [8.806, 7.888, 24.353], [7.254, 2.543, 18.435], [5.825, 7.925, 18.768], [3.556, 0.889, 24.359], [3.521, 2.635, 22.401], [6.042, 4.429, 19.154], [6.041, 6.139, 22.599], [1.119, 4.386, 24.41], [10.177, 7.889, 22.882], [4.932, 4.386, 22.886], [9.29, -0.158, 15.601], [4.875, 2.647, 18.985], [10.082, 6.153, 18.827], [8.762, 9.639, 22.396], [4.701, 4.499, 20.75], [4.662, 0.826, 20.784], [6.366, 7.887, 24.413], [9.997, 0.938, 20.767], [10.047, 9.735, 18.748], [1.113, 0.892, 24.411], [7.485, 0.986, 20.447], [0.631, 8.01, 18.645], [2.065, 7.89, 20.142], [3.56, 4.387, 24.355], [8.806, 0.883, 24.356], [0.46, 4.6, 16.736], [5.393, 0.63, 15.824], [2.91, 2.092, 12.405], [3.37, 7.899, 16.797], [4.349, 9.626, 14.988], [7.528, 4.23, 20.438], [2.812, 9.531, 16.106], [4.636, 5.538, 15.776], [1.939, 9.651, 18.057], [1.469, 9.191, 14.861], [10.303, 6.019, 15.79], [6.305, 7.435, 16.927], [0.821, 1.38, 16.591], [3.561, 6.132, 17.094], [6.751, 0.005, 14.539], [6.456, 6.08, 15.594], [2.204, 0.818, 20.184], [6.987, 9.064, 13.439], [0.424, 7.509, 16.686], [4.903, 3.603, 13.12], [3.653, 0.771, 16.634], [6.972, 8.056, 11.341], [9.888, 1.516, 15.304], [4.616, 9.649, 18.839], [10.379, 9.696, 14.064], [9.079, 1.02, 11.464]]}, "run_times": ["melt and quench of 2 cells with the learned potential PET-MAD, 64 runs (170 atoms): 2,412 to 5,219 s each on 4 vCPUs (AMD EPYC, Intel Xeon).", "r²SCAN relaxation, 128 runs (170 atoms): 120 to 754 s each on 16 vCPUs (AMD EPYC, Intel Xeon).", "HSE06 single point, 4 runs (170 atoms): 473 to 785 s each on 16 vCPUs (AMD EPYC, Intel Xeon)."]}